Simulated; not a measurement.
{"formula": "Zr2NbIr9", "space_group": "P4/mmm", "property": "Bader charges", "method": {"name": "r²SCAN, with Bader's analysis of the density", "program": "our DFT code", "known_error": "In our tests on over 100 crystals, our DFT code's and VASP's mean charges of an element differed by 0.01 e in the median, and by about 0.3 e at most, in perchlorates, where our DFT code's match a calculation with all the electrons."}, "notes": ["Sites are numbered by element in the order of the structure's list, and are given only where an element's atoms differ by 0.05 e or more.", "A Bader charge is not an oxidation state: in a salt it's usually smaller, and in an alloy it also counts how the atoms share the space.", "Our own script averages the atoms' charges, and gives any maximum of the density on a bond between two like atoms of a non-metal or metalloid to those atoms.", "Electrons between the atoms, as in an electride, count as an atom's unless the density has a maximum there.", "The values leave out spin–orbit coupling."], "values": {"mean_charges_e": {"Zr": 1.86, "Nb": 1.67, "Ir": -0.6}, "charges_of_unlike_sites_e": {"Ir1": -0.51, "Ir2": -0.62, "Ir3": -0.64, "Ir4": -0.59}, "mean_basin_volumes_Å3": {"Zr": 10.9, "Nb": 10.9, "Ir": 16.7}}, "structure": {"cell": {"a": 3.935, "c": 11.817}, "sites": [["Zr", "2g", 0, 0, 0.3334], ["Nb", "1a", 0, 0, 0], ["Ir", "1c", 0.5, 0.5, 0], ["Ir", "2e", 0, 0.5, 0.5], ["Ir", "2h", 0.5, 0.5, 0.3313], ["Ir", "4i", 0, 0.5, 0.1612]], "relaxed_in": "r²SCAN", "starting_structure": "a calculated one from the Alexandria database"}, "ground_state": {"method": "r²SCAN", "program": "our DFT code", "energy_above_hull_meV_per_atom": 0, "magnetic_order": "none"}, "run_times": {"this_property": ["Our DFT code, r²SCAN single point with Bader charges (12 atoms, 486 k-points): 43 s on 4 vCPUs (AMD EPYC)."]}}